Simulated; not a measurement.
{"formula": "SrLaCuTe2S", "space_group": "Cmcm", "property": "lattice thermal conductivity", "of": {"temperature_K": 600}, "method": {"name": "the phonons' Boltzmann equation with three-phonon, four-phonon and isotope scattering, and wave-like tunnelling between branches, on forces from r²SCAN+rVV10", "program": "The DFT code, phono3py 4.13 and FourPhonon 1.3, with our own scripts for the force constants", "known_error": "In our tests near 300 K, some in PBEsol, crystals that were too anharmonic for this method or had imaginary modes came out at 0.3 to 4 times the measured value."}, "notes": ["The crystal is taken as perfectly ordered, and any mixing of its elements on one kind of site, as in a solid solution, would usually lower the conductivity, and greatly if their masses differ widely.", "Wavevectors q are in the reciprocal axes of the conventional cell. After ≡ comes the shortest equivalent one.", "The values leave out spin–orbit coupling.", "The remaining notes are on the crystal's structure and ground state.", "r²SCAN+rVV10 puts Cu's and Ag's filled d levels too high, so such a compound's gap is typically 0.6 to 1.1 eV too narrow, and can close.", "With spin–orbit coupling a gap in r²SCAN+rVV10 is usually too narrow, so it needn't be nearer the real one than the gap without."], "caution": "Some of these results are doubtful; see the notes after them.", "structure": {"cell": {"a": 4.302, "b": 14.271, "c": 10.925}, "sites": [["Sr", "4c", 0, 0.2812, 0.25], ["La", "4a", 0, 0, 0], ["Cu", "4c", 0, 0.5253, 0.25], ["Te", "8f", 0, 0.3481, 0.5747], ["S", "4c", 0, 0.9353, 0.25]], "relaxed_in": "r²SCAN+rVV10", "starting_structure": "a calculated one from the Open Quantum Materials Database"}, "values": {"conductivity_W_per_m_K": null}, "ground_state": {"method": "r²SCAN+rVV10", "program": "dft", "energy_above_hull_meV_per_atom": 84, "magnetic_order": "none"}, "notes_on_the_results": {"notes": ["The conductivity isn't settled, since at 600 K the calculated widths of its phonons are on average 58.3% of their frequencies, counting none as over 100%, and we trust this perturbation theory only up to 8%. Without four-phonon scattering, whose calculated rates are unsure once they are so high, the mean width would be 37.2%. The fitted force constants give no imaginary phonon.", "The solution itself came to 0.20 W/(m K), as a mean over directions. That and the figures below may be far off, and count as no values. In our tests, crystals that were too anharmonic mostly came out at 0.4 to 0.9 times their measured conductivities, but CuI at 4 times. The force constants were fitted to the forces in 118 randomly displaced supercells, with Born charges found by perturbation theory with r²SCAN.", "By direction, the solution came to 0.20 W/(m K) along a, 0.18 along b and 0.23 along c.", "The heat capacity is 1.47 MJ/(m³ K). In displacements as large as classical thermal motion's, the cubic forces are 29% of the harmonic ones. The strongest bonds set that figure, which says little of a loosely held atom. Over all the modes, most of which carry little heat, the phonons' widths are on average 58.3% of their frequencies, and would be 37.2% without four-phonon scattering. Four-phonon collisions make 51% of the scattering of those that carry the heat.", "Half of the heat is carried by phonons below 105 cm⁻¹, and nine tenths below 263, in a spectrum that reaches 280 and whose widest gap runs from 223 to 239. Half is carried by free paths of over 0.71 nm, in modes that hold 3.2% of the heat capacity. Half is carried by phonons that are faster than 1.3 km/s, and half by those that live longer than 0.54 ps. These medians follow whichever modes still carry the heat, so more scattering can raise them.", "By frequency, in steps of 50 cm⁻¹ from zero, the shares of the heat are 23, 25, 17, 3, 7 and 25%. By branch, counted from the lowest at each wavevector, the first 6 carry 7, 5, 5, 4, 5 and 4%, and the other 30 together 71%.", "These are the 8 modes with the largest shares of the heat on this mesh of 750 wavevectors, each with its number of equivalent wavevectors, its frequency, speed and lifetime, and their joint share: branch 1 at q = (0, 0, 1/5), ×2, 13 cm⁻¹, 2.2 km/s, 6.5 ps, 3.0%; branch 35 at q = (1/15, 1/5, 1/5), ×8, 260 cm⁻¹, 4.0 km/s, 0.57 ps, 1.7%; branch 1 at q = (0, 1/5, 0), ×2, 10 cm⁻¹, 2.1 km/s, 5.0 ps, 1.6%; branch 2 at q = (1/15, 1/5, 0), ×4, 15 cm⁻¹, 2.1 km/s, 2.4 ps, 1.4%; branch 1 at q = (1/15, 0, 0), ×2, 11 cm⁻¹, 2.2 km/s, 3.0 ps, 1.1%; branch 35 at q = (0, 1/5, 1/5), ×4, 267 cm⁻¹, 3.9 km/s, 0.74 ps, 1.1%; branch 35 at q = (1/15, 2/5, 1/5), ×8, 254 cm⁻¹, 3.2 km/s, 0.55 ps, 1.1%; branch 1 at q = (0, 1/5, 1/5), ×4, 16 cm⁻¹, 1.8 km/s, 2.0 ps, 1.1%. The modes nearest Γ also stand for the longer waves that the mesh misses, so their shares, and those of the lowest frequencies, depend on the mesh. The four-phonon rates are sampled at random, so the lifetime and share of a mode that is scattered mostly that way can be far off.", "It would be 104% higher without four-phonon scattering, 1% higher with one isotope of each element, and the same by relaxation times, which treat every collision as resisting the flow. The rise without four-phonon scattering is more than those collisions' share suggests, partly since it rests on modes with little other scattering, which are sampled coarsely. Tunnelling between modes gives 64% of it, or 0.13 W/(m K), which is left out of the shares of the heat above. In grains of 100 nm, whose walls scatter every phonon, it is 0.20 W/(m K), or 100% as much. That includes 0.13 W/(m K) of tunnelling, which was calculated again with the walls' scattering added to the modes' widths. Of the heat in those grains, tunnelling aside, half is carried below 106 cm⁻¹ and nine tenths below 263, and the lowest three branches carry 16%. With tunnelling, the conductivity within such a grain is 0.20 W/(m K) along a, 0.18 along b and 0.23 along c. Tunnelling isn't calculated again for the mean values without four-phonon scattering and with one isotope of each element, but is held at 0.13 W/(m K).", "By the fitted force constants, the lowest optical mode at Γ is 26 cm⁻¹, moving the atoms mostly along a, with 89% of its kinetic energy on Cu; and the lowest mode of the waves that double the cell, at the zone-boundary point q = (1, 0, 0) ≡ (0, 1, 0), is 25 cm⁻¹, moving the atoms mostly along a, with 95% of its kinetic energy on Cu. Under 40 cm⁻¹ the fit can be off by tens of cm⁻¹, and can hide a weak instability. A mode can be low because its atoms are heavy, so these shares needn't show which atom is held most loosely.", "At 600 K its phonons are strongly damped. Heat then also shifts their frequencies, which is left out, and can change the value by a third or more.", "A separate calculation of its harmonic spectrum, by frozen waves, found no imaginary mode at its own wavevectors."]}, "run_times": {"this_property": ["Drawing of randomly displaced supercells: 1 s on 4 vCPUs (AMD EPYC).", "r²SCAN+rVV10 single point, 122 runs: from 12 s (36 atoms, 2×2×2 k-mesh) to 66 s (60 atoms, 18 k-points) on 16 vCPUs, summing to 46 min.", "r²SCAN DFPT permittivity and Born charges with their ground state (12 atoms, 80 k-points, further k-points of its own for the field's response): 72 s on 16 vCPUs (AMD EPYC).", "phono3py and FourPhonon, phonon Boltzmann transport with three-phonon scattering and randomly sampled four-phonon processes, after a fit of force constants to given forces (12 atoms, 750 three-phonon q-points): 4.1 min on 16 vCPUs (AMD EPYC).", "Together these used 14 vCPU-hours."]}}